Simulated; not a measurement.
{"fragment": "(CH3)2NNH2", "formula": "C2H8N2", "covered_by": "C6H6*, 3 in the cell, or 1.7 a nm²", "abbreviations": {"C6H6": "benzene, C6H6"}, "face": "Mo(110)", "about": "Part of a network of reactions for the thermal atomic layer deposition of Mo on itself. The slab was cut from the crystal at rev-vdW-DF2's lattice (a = 3.149 Å), and is 6.7 Å thick, with its lowest 50% of atoms held. In rev-vdW-DF2's tests of this slab with Cl, CO and an adatom, a finer k-mesh than the energies' moved an energy of adsorption by up to 0.03 eV (1.5%), a wider cell (where the site was the same) by 0.02 eV (0.8%), and more held layers by 0.02 eV (0.9%), where the percentages are of those energies' mean size. ", "method": "Plane-wave PAW DFT in our DFT code. rev-vdW-DF2 made the structures and vibrations, from starts that learned potentials proposed, and r²SCAN+rVV10, optB88-vdW and RPBE are single points on those structures. optB88-vdW is close kin to rev-vdW-DF2, so their agreement shows little. RPBE has no dispersion, so it binds large fragments too weakly, to the slab and to each other. A star marks what is adsorbed. Energies are electronic, with no zero-point energy unless they say so. PET-MAD ran with D3 dispersion. The slab is Mo100, with its lowest 50 atoms held, in a cell of 1.75 nm² by 25 Å, with a dipole correction. Its k-mesh is 2×2 shifted for structures and 3×3 for energies, which are extrapolated from a Gaussian smearing of 0.2 eV. Each energy had a search for lower electronic states. rev-vdW-DF2's also tested for a magnet, and the other methods have spin only where it found one. In a bond or a structure the slab's atoms are marked (s) and the layer's (l), and z is from the slab's highest atom under the layer alone. Atoms count as bonded within 1.22 times the sum of their covalent radii plus 0.1 Å, and hollows of different stacking aren't told apart. Wavenumbers are with the slab held still, so by the reduced mass the stretch of a bond to one of its atoms is too low, by up to about half where that atom is much the lighter. The layer is held still too, so the stretch of a heavy atom's bond to one of its light atoms can be several times too low. The layer's copies are spectators, and whatever the equation names is added to them. Every structure has that same count, which stay whole on the slab but are arranged anew, and its energy is taken against the layer alone, as its own search arranged it, which needn't be the lowest way. What is added can squeeze the spectators into the rest of a small cell, which can cost more than on a wide face at this coverage. Only a metal atom that is added, bare or in a complex, may bond to spectators, and not if one of its ligands is their like. Any other bond to one counts as another species, and so as another step. Whether such a layer would form, or last at a process's temperature, isn't tested here.", "the_layer_alone_in_rev-vdW-DF2": {"copies_by_their_bonds": {"C to 1 Mo (×3); C to 2 Mo (×2); C to 3 Mo": 3}}, "known_errors": ["Against 9 binding energies of H, O and small molecules on Ru, Rh and Ir, derived from measurements, the mean absolute error was 0.33 eV (29% of the mean size) in rev-vdW-DF2, 0.49 (43%) in r²SCAN+rVV10, 0.33 (29%) in optB88-vdW and 0.29 (25%) in RPBE. In rev-vdW-DF2, all of them were too strong. RPBE's error is mostly that of NH₃ and two alkanes, which it binds too weakly or not at all. In rev-vdW-DF2, 7 differences between them of over 0.2 eV (0.61 on average) were 25% off, and 100% had the right sign. So rev-vdW-DF2 missed our pass mark (0.2 eV and 25%, with differences under 50% off and 85% right in sign). Trends between faces are barely tested. No measured case had a halogen, a precursor or a large ligand, or was on Mo or a compound.", "That check is of clean faces. Among spectators only two values were checked, water's binding among O on Ru and CO's barrier to burning among O on Rh (with 0.44 of a layer, against the measured 0.5), and the mean absolute error was 0.18 eV (20% of the mean size) in rev-vdW-DF2, 0.33 (37%) in r²SCAN+rVV10, 0.18 (21%) in optB88-vdW and 0.27 (30%) in RPBE. These are too few for a pass.", "A lower arrangement may exist. A fragment that is no step's reactant has seldom had such a start.", "Of 161 random states and tops on covered faces, a search twice as long from another seed found one lower by over 0.1 eV for 29 (18%), by 1.12 eV at most, and only a higher one for 25. It found one for 1 of the 2 that had none.", "In 14 random cases with no spin in the narrower cells, VASP's r²SCAN+rVV10 gave the saddles' heights over their two ends within 0.008 eV of this program's on average (1.0% of their mean size), and 0.04 eV at worst."], "search": "The learned potential PET-MAD relaxed 73 starts, and then 32 changes to the lowest. Another learned potential relaxed the lowest again. DFT relaxed 4 of the proposed structures.", "reaction": "(CH3)2NNH2(g) → (CH3)2NNH2*", "its_energy_eV": {"covered": {"rev-vdW-DF2": -1.36, "r²SCAN+rVV10": -1.5, "optB88-vdW": -1.43, "RPBE": 0.0, "range": "1.50 eV, 140% of their mean size (0.14 eV without RPBE)", "signs": "too near zero to tell"}, "clean": {"rev-vdW-DF2": -1.78, "r²SCAN+rVV10": -1.97, "optB88-vdW": -1.8, "RPBE": -0.61}}, "rise_from_the_clean_face_eV": {"rev-vdW-DF2": 0.42, "r²SCAN+rVV10": 0.47, "optB88-vdW": 0.38, "RPBE": 0.61, "range": "0.23 eV, 49% of their mean size (0.09 eV without RPBE)", "signs": "agree"}, "in_rev-vdW-DF2": {"bonded": "N to 1 Mo (×2)", "bonded_on_the_clean_face": "N to 1 Mo (×2)", "bonds_to_the_slab_Å": {"N5–Mo(s)": [2.41], "N10–Mo(s)": [2.3]}, "own_bonds_Å": {"C1–N5": 1.48, "N5–C6": 1.48, "N5–N10": 1.48}, "bader_charge_e": -0.02, "bader_charges_e": {"C1": 0.27, "N5": -0.68, "C6": 0.28, "N10": -0.73}, "work_function_eV": {"the_layer_alone": 3.73, "with_it": 3.19}, "wavenumbers_cm-1": "69 96 108 178 200 266 300 352 391 423 487 513 770 913 975 1042 1069 1092 1160 1191 1281 1357 1381 1400 1409 1425 1439 1527 2828 2878 2887 2970 3027 3031 3191 3276", "to_the_nearest_spectators_Å": ["H12–H(l) 2.40", "H8–H(l) 2.65", "H11–H(l) 3.54"], "structure_Å": "C1 0.00 0.00 3.17; H2 0.45 -0.04 4.18; H3 -1.07 -0.25 3.22; H4 0.10 1.01 2.74; N5 0.66 -0.97 2.27; C6 0.59 -2.32 2.86; H7 -0.46 -2.64 2.87; H8 1.18 -3.02 2.24; H9 1.00 -2.31 3.89; N10 2.08 -0.63 2.11; H11 2.17 0.40 2.24; H12 2.63 -1.08 2.86; Mo(s) -0.06 -0.82 -0.02; Mo(s) 2.69 -0.86 -0.09; H(l) 4.90 -0.29 2.71; H(l) 1.11 -5.62 2.68; H(l) 4.78 2.78 2.44"}, "notes": ["Some of the clean face's values are from a cell of another width."], "run_times": ["a search for a fragment's layers with the learned potential PET-MAD (172 atoms): 2,164 s on 16 vCPUs (Intel Xeon).", "anneals by molecular dynamics, and relaxations with a learned potential, and not DFT (136 atoms): 90 s on one shared H100.", "relaxations with a learned potential, and not DFT, 2 runs (136 to 148 atoms): 2 to 3 s each on one shared H100.", "rev-vdW-DF2 relaxation of a slab in our DFT code, 8 runs (136 to 148 atoms): 226 to 1,211 s each on 16 vCPUs (AMD EPYC, Intel Xeon).", "rev-vdW-DF2 single point on a slab in our DFT code, with a search for lower electronic states, 3 runs (136 to 148 atoms): 68 to 2,274 s each on 16 vCPUs (AMD EPYC, Intel Xeon).", "a search for a fragment's poses with the learned potential PET-MAD (112 atoms): 461 s on 16 vCPUs (AMD EPYC).", "a search for a fragment's poses among spectators with the learned potential PET-MAD (148 atoms): 749 s on 16 vCPUs (Intel Xeon).", "r²SCAN+rVV10 single point on a slab in our DFT code, with a search for lower electronic states, 2 runs (136 to 148 atoms): 278 to 402 s each on 16 vCPUs (AMD EPYC, Intel Xeon).", "optB88-vdW single point on a slab in our DFT code, with a search for lower electronic states, 2 runs (136 to 148 atoms): 112 to 169 s each on 16 vCPUs (AMD EPYC, Intel Xeon).", "RPBE single point on a slab in our DFT code, with a search for lower electronic states, 2 runs (136 to 148 atoms): 104 to 238 s each on 16 vCPUs (AMD EPYC, Intel Xeon).", "rev-vdW-DF2 force constants of an adsorbate by finite differences in our DFT code, 2 runs (148 atoms): 1,383 to 3,139 s each on 16 vCPUs (AMD EPYC, Intel Xeon)."]}